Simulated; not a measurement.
{"formula": "CuCrV4O12", "space_group": "C2", "property": "effective masses", "method": {"name": "r²SCAN+U without spin–orbit coupling or phonons, as the bare bands' conductivity masses, averaged over each edge's carriers at 300 K", "program": "The DFT code and BoltzTraP2 26.3.1"}, "notes": ["A carrier's mass is the harmonic mean over directions.", "The distance to the next band is the least at one k-point, among the states within 0.1 eV of the edge.", "A density-of-states mass is that of one band with both spins which would hold as many carriers.", "The moments are held in their order, which a real crystal may have lost at 300 K. Another order, even of nearly the same energy, can halve or double a heavy mass.", "These masses can depend strongly on the U, and with the same U two codes differed by a quarter in one of our tests. Real carriers in such a crystal may hop as small polarons, which are left out.", "Coordinates of k are in the reciprocal axes of the conventional cell.", "The remaining notes are on the crystal's structure and ground state.", "r²SCAN binds monovalent Cu in oxides too weakly against divalent Cu and the metal, by about 0.1 eV for each Cu atom in our test against measurement. So it makes Cu₂O unstable against CuO and Cu, though the real one is stable.", "In our tests on oxides, the gap in r²SCAN with a U missed measured ones by 0.5 eV on average, and was about as often too wide as too narrow.", "r²SCAN+U can choose the wrong magnetic order, or give one to a crystal that really has none."], "caution": "Some of these results are doubtful; see the notes after them.", "structure": {"cell": {"a": 9.846, "b": 8.798, "c": 5.788, "beta": 110.06}, "sites": [["Cu", "2a", 0, 0.0016, 0], ["Cr", "2b", 0, 0.1724, 0.5], ["V", "4c", 0.1987, 0.5019, 0.4851], ["V", "4c", 0.208, 0.6852, 0.0015], ["O", "4c", 0.1083, 0.1688, 0.8624], ["O", "4c", 0.1198, 0.0089, 0.4262], ["O", "4c", 0.1302, 0.5874, 0.195], ["O", "4c", 0.1377, 0.323, 0.4676], ["O", "4c", 0.1474, 0.6077, 0.6985], ["O", "4c", 0.1561, 0.8627, 0.9869]], "relaxed_in": "r²SCAN+U (U = 1 eV on Cr and 1 eV on V)", "starting_structure": "a calculated one from the Alexandria database"}, "values": {"electron_mass_mₑ": 7.6, "electron_masses_by_direction_mₑ": {"at 19° from the normal to the ab plane": 5.1, "at 19° from a": 8.2, "along b": 14}, "electron_density_of_states_mass_mₑ": 6.7, "effective_density_of_conduction_states_at_300_K_per_cm3": 4.3e+20, "conduction_bottom_at": "near k = (0.09, 0, −0.35)", "distance_to_the_next_conduction_band_of_its_spin_eV": 0.01, "distance_to_the_conduction_bottom_of_the_other_spin_eV": 0.06, "hole_mass_mₑ": 20, "hole_masses_by_direction_mₑ": {"at 4° from a": 15, "along b": 19, "at 4° from the normal to the ab plane": 36}, "hole_density_of_states_mass_mₑ": 10, "effective_density_of_valence_states_at_300_K_per_cm3": 8.2e+20, "valence_top_at": "zone-boundary point k = (1, 0, −0.5)", "distance_to_the_next_valence_band_of_its_spin_eV": 0.4, "distance_to_the_valence_top_of_the_other_spin_eV": 0.11}, "ground_state": {"method": "r²SCAN+U", "program": "dft", "energy_above_hull_meV_per_atom": 25, "magnetic_order": "ferromagnetic", "kind_of_order_is_decided_in_this_method": false}, "notes_on_the_results": {"notes": ["HSE06 puts the conduction bottom at zone-boundary point k = (0, 0, 0.5), so the electrons' masses may differ from these.", "The gap of these bands, 0.63 eV, is well under HSE06's, 1.41, but HSE06 can overstate the gaps of such compounds, so either may be the nearer.", "The remaining notes are on the crystal's structure and ground state.", "The magnetic order is undecided, since the lowest states are too close to rank with confidence.", "The gap depends on the order: in r²SCAN+U and on the same k-points, another state, with opposed spins and no net moment, has a gap that is 0.11 eV wider."], "on_the_method": {"known_error": "We have no test on magnets or on bands as narrow as its electrons' and holes', whose masses depend strongly on the functional and the U, and whose real carriers often hop as small polarons."}}, "run_times": {"this_property": ["r²SCAN+U single point with band energies, 6 runs (18 atoms, 168 k-points, spin-polarised): from 34 s (bands at 22 k-points) to 94 s (bands at 320 k-points) on 16 vCPUs (AMD EPYC), summing to 6.2 min.", "BoltzTraP2, band interpolation and Boltzmann transport (18 atoms, 11 bands, 349 irreducible k-points): 10 s on 4 vCPUs (AMD EPYC).", "Together these used 1.7 vCPU-hours."]}}